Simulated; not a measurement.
{"formula": "Ba2ZnGe2O7", "space_group": "P-42_1m", "property": "elastic stiffness", "method": {"name": "r²SCAN, from the stresses under strains of about 1% with the atoms relaxed, at 0 K", "program": "dft", "known_error": "In our tests of r²SCAN on semiconductors and insulators without moments, the bulk modulus was typically 6% from the measured one (167 crystals), and the shear modulus 4%, mostly too high (57)."}, "notes": ["The constants are the independent ones, in Voigt's notation, with x along a and y in the plane of a and b.", "The first three moduli are a polycrystal's, as Hill's means of Reuss's and Voigt's bounds, and they give the sound speeds and the Debye temperature. The hydrostatic bulk modulus is a single crystal's, in the limit of zero pressure. The minimum conductivity is Cahill's estimate of what vibrations alone would carry in the same solid fully disordered, at high temperature, and isn't the crystal's.", "An elastically stable crystal can still have unstable vibrations.", "The remaining notes are on the crystal's structure and ground state.", "The gap in r²SCAN is typically 20 to 30% too narrow, by our tests."], "structure": {"cell": {"a": 8.364, "c": 5.574}, "sites": [["Ba", "4e", 0.1652, 0.6652, 0.4924], ["Zn", "2a", 0, 0, 0], ["Ge", "4e", 0.3587, 0.8587, 0.0387], ["O", "2c", 0, 0.5, 0.8421], ["O", "4e", 0.3614, 0.8614, 0.7295], ["O", "8f", 0.0798, 0.183, 0.8134]], "relaxed_in": "r²SCAN", "starting_structure": "a calculated one from the Materials Project"}, "values": {"bulk_modulus_GPa": 83.6, "shear_modulus_GPa": 36.0, "young_modulus_GPa": 94.5, "poisson_ratio": 0.31, "elastically_stable": true, "elastic_constants_GPa": {"C11": 131, "C12": 66.6, "C13": 57.8, "C33": 127, "C44": 35.2, "C66": 41.7}, "density_g_per_cm3": 5.09, "hydrostatic_bulk_modulus_GPa": 83.5, "bulk_modulus_bounds_GPa": [83.5, 83.7], "shear_modulus_bounds_GPa": [35.9, 36.2], "universal_anisotropy_index": 0.04, "bulk_over_shear_modulus": 2.32, "young_moduli_along_x_y_z_GPa": [88.9, 88.9, 93.1], "linear_compressibilities_along_x_y_z_per_TPa": [3.76, 3.76, 4.45], "longitudinal_sound_speed_km_per_s": 5.09, "transverse_sound_speed_km_per_s": 2.66, "mean_sound_speed_km_per_s": 2.98, "debye_temperature_K": 350, "minimum_lattice_thermal_conductivity_W_per_m_K": 0.9}, "ground_state": {"method": "r²SCAN", "program": "dft", "energy_above_hull_meV_per_atom": 0, "magnetic_order": "none"}, "run_times": {"this_property": ["r²SCAN relaxation in a fixed cell for the elastic constants, 5 runs (24 atoms, 54 k-points): from 14 s (2 steps) to 32 s (5 steps) on 16 vCPUs (AMD EPYC), summing to 2.0 min."]}}